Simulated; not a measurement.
{"formula": "Co2ScSnO6", "space_group": "R3", "property": "piezoelectric response", "method": {"name": "r²SCAN+U (U = 2.3 eV on Co), from the Berry phases and stresses of strained cells, the Born charges and the vibrations at Γ, at 0 K, with those charges from Berry phases, and with the electronic permittivity in HSE06, in its magnetic order", "program": "dft", "known_error": "In our tests of r²SCAN on three crystals like wurtzite, d₃₃ was 2 to 20% from the measured one, and a soft crystal's coefficients, or those whose electrons' and atoms' parts largely cancel, can be much further off; none of those tests was on a magnet."}, "notes": ["Perturbation theory here doesn't take r²SCAN with spin, so the electronic permittivity, on which k² and g rest in part, is HSE06's. In our tests HSE06's electronic permittivity was 5% below the measured one in MnO, and 7 to 25% below PBEsol+U's in four oxides.", "The coefficients are the independent ones of one domain, in Voigt's notation, with x along a and y in the plane of a and b. e is for a held strain, and d for a free crystal. Both change sign in the inverted crystal.", "The values leave out spin–orbit coupling.", "The remaining notes are on the crystal's structure and ground state.", "In our tests on oxides, the gap in r²SCAN with a U missed measured ones by 0.5 eV on average, and was about as often too wide as too narrow.", "r²SCAN+U can choose the wrong magnetic order, or give one to a crystal that really has none."], "caution": "Some of these results are doubtful; see the notes after them.", "structure": {"cell": {"a": 5.152, "c": 13.982}, "sites": [["Co", "3a", 0, 0, 0], ["Co", "3a", 0, 0, 0.4823], ["Sc", "3a", 0, 0, 0.2022], ["Sn", "3a", 0, 0, 0.691], ["O", "9b", -0.0005, 0.2922, 0.0882], ["O", "9b", 0.0069, 0.6392, 0.262]], "relaxed_in": "r²SCAN+U (U = 2.3 eV on Co)", "starting_structure": "a calculated one from the Alexandria database"}, "values": {"largest_longitudinal_e_C_per_m2": 1.05, "largest_longitudinal_d_pC_per_N": 4.3, "largest_shear_d_pC_per_N": 4.8, "size_of_hydrostatic_d_pC_per_N": 3.8, "largest_longitudinal_g_mV_m_per_N": 33.6, "largest_thickness_coupling_k2_percent": 3.3, "largest_shear_thickness_coupling_k2_percent": 1.5, "largest_clamped_film_e31f_C_per_m2": 0.54, "largest_harvesting_figure_GPa": 2.7, "e_C_per_m2": {"e11": 0.01, "e14": -0.06, "e15": 0.07, "e22": 0.32, "e31": -0.41, "e33": -1.04}, "d_pC_per_N": {"d11": 0.1, "d14": -0.8, "d15": 1.0, "d22": 1.9, "d31": 0.2, "d33": -4.3}, "elastic_constants_GPa": {"C11": 323, "C12": 153, "C13": 122, "C33": 256, "C44": 78.7, "C14": 3.2, "C15": 0.0}}, "ground_state": {"method": "r²SCAN+U", "program": "dft", "energy_above_hull_meV_per_atom": 65, "magnetic_order": "ferromagnetic"}, "notes_on_the_results": {"notes": ["The longitudinal e is largest in size along c, at −1.05 C/m². Of that, +0.09 comes from the electrons with the atoms held, and −1.14 from the atoms' shifts, to which the vibration at 294 cm⁻¹ (63% Sc and 27% O, by kinetic energy) gives −0.59.", "A plate's most nearly longitudinal thickness vibration has a coupling k² of up to 3.3%, with the plate's normal along c. Along it, the static permittivity with the cell held is 14.0, and the stiffness against stretching is 256 GPa. A shear thickness vibration's k² is up to 1.5%, with the normal along (x, y, z) = (−0.04, 0.62, 0.78). Its motion is along (x, y, z) = (0.08, 0.75, −0.66), with an e of 0.38 C/m² in size and a stiffness at zero field of 81.7 GPa. The static permittivity along that normal is 13.2.", "In a film that its substrate holds in the plane, the transverse coefficient e₃₁,f, which is the charge on its faces for a stretch in the plane, is up to 0.54 C/m² in size, with the film's normal along (x, y, z) = (0.14, 0.88, 0.46). With that normal, e₃₁,f is −0.54 C/m² for a stretch along (x, y, z) = (0.76, 0.20, −0.62), against −0.32 for one across that. Of the −0.54, 0.00 comes from the electrons with the atoms held, and −0.54 from the atoms' shifts, to which the vibration at 256 cm⁻¹ (47% Sc, 22% Co, 19% O and 12% Sn, by kinetic energy) gives −0.29. The harvesting figure e₃₁,f²/ε is up to 2.7 GPa, with the normal along (x, y, z) = (0.11, 0.91, 0.41), where the film's relative permittivity is 12.3.", "In size, the largest longitudinal d is 4.3 pC/N, along c. The largest voltage coefficient g of a plate with electrodes on its faces, which is d over the free crystal's permittivity, both along its normal, is 33.6 mV m/N, along c. The largest shear coefficient of any cut is 4.8 pC/N in size, with the field along (x, y, z) = (−0.04, 0.62, 0.79), and the shear in a plane that contains the field. The hydrostatic coefficient, which is the polarisation that an equal pressure on all sides gives, is 3.8 pC/N in size. For a field along the polar axis, in whichever sense gives the larger result, the least of the three principal strain coefficients is −0.2 pC/N. That is no further from zero than its error of 0.8 pC/N, so its sign isn't settled.", "For comparison, the crystal was relaxed again and calculated wholly in PBEsol, with a U of 3.32 eV on Co. Its volume there is 1.2% smaller. Its gap on the k-mesh is then 2.14 eV. That gives a largest longitudinal e of 1.22 C/m² and d of 5.4 pC/N. That relaxation, and any run in PBEsol with phonons or Berry phases, count in this record's times, but not in its values."]}, "run_times": {"this_property": ["r²SCAN+U finite-difference Γ-point phonons with their ground state (10 atoms, 162 k-points, spin-polarised): 15 min on 16 vCPUs (Intel Xeon).", "r²SCAN+U single point with Berry-phase polarisation, 6 runs (10 atoms, spin-polarised): from 31 s to 93 s (both of those: 5×5×5 k-mesh) on 4 vCPUs (Intel Xeon), summing to 6.5 min.", "r²SCAN+U single point with Berry-phase polarisation, 20 runs (10 atoms, 6×6×6 k-mesh, spin-polarised): 11 to 41 s each on 16 vCPUs, summing to 9.1 min.", "HSE06 single point (10 atoms, 50 k-points, spin-polarised): 65 s on 16 vCPUs (Intel Xeon).", "HSE06 DFPT permittivity and Born charges with their ground state (10 atoms, 50 k-points, further k-points of its own for the field's response, spin-polarised): 4.1 min on 16 vCPUs (Intel Xeon).", "PBEsol+U single point, 5 runs (10 atoms, spin-polarised): from 10 s (4×4×4 k-mesh, light settings) to 43 s (432 k-points) on 4 vCPUs (Intel Xeon), summing to 93 s.", "PBEsol+U search for the lowest filling of the orbitals, 2 runs (10 atoms, 3×3×3 k-mesh, spin-polarised, light settings): 8 to 41 s each on 4 vCPUs (Intel Xeon).", "PBEsol+U relaxation (10 atoms, 98 k-points, spin-polarised, 7 steps): 33 s on 4 vCPUs (Intel Xeon).", "PBEsol+U single point with band energies (10 atoms, 432 k-points, bands at 93 k-points, spin-polarised): 12 s on 16 vCPUs (Intel Xeon).", "PBEsol+U single point with band energies, 2 runs (10 atoms, 432 k-points, spin-polarised): 33 s (bands at 30 k-points) and 45 s (bands at 60 k-points) on 4 vCPUs (Intel Xeon).", "PBEsol+U DFPT Γ-point phonons, permittivity and Born charges with their ground state (10 atoms, 162 k-points, 648-point k-mesh for the field's response in a reduced basis, 1,944-point k-mesh for the sum of the electric susceptibility, spin-polarised): 9.8 min on 16 vCPUs (Intel Xeon).", "PBEsol+U single point with Berry-phase polarisation, 5 runs (10 atoms, 5×5×5 k-mesh, spin-polarised): 19 to 48 s each on 4 vCPUs (Intel Xeon), summing to 3.4 min.", "Together these used 11 vCPU-hours."]}}